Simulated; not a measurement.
{"formula": "Cs2CeCu3F12", "space_group": "R-3m", "property": "band gap", "method": {"name": "HSE06, without phonons or spin–orbit coupling", "program": "dft", "known_error": "In our tests on 44 magnetic insulators of 3d metals, HSE06 missed the measured gap, mostly an edge of absorption, by 0.7 eV on average, and was usually too wide."}, "notes": ["Excitations within a partly filled d shell can absorb light far below this gap.", "Coordinates of k are in the reciprocal axes of the conventional cell.", "The remaining notes are on the crystal's structure and ground state.", "r²SCAN can choose the wrong magnetic order, or give one to a crystal that really has none."], "caution": "The crystal's structure or ground state is in some doubt; see the notes after the results.", "structure": {"cell": {"a": 7.222, "c": 20.451}, "sites": [["Cs", "6c", 0, 0, 0.3976], ["Ce", "3a", 0, 0, 0], ["Cu", "9d", 0.5, 0, 0.5], ["F", "18h", 0.129, 0.871, 0.1705], ["F", "18h", 0.1491, 0.8509, 0.9454]], "relaxed_in": "r²SCAN", "starting_structure": "a calculated one from the Alexandria database"}, "values": {"band_gap_eV": 3.25, "gap_type": "direct", "valence_top_at": "zone-boundary point k = (0, 0, 1.5)", "conduction_bottom_at": "zone-boundary point k = (0, 0, 1.5)", "least_direct_gap_eV": 3.25, "sizes_of_the_largest_moments_within_atomic_spheres_μB": {"Cu": 0.83}}, "ground_state": {"method": "r²SCAN", "program": "dft", "energy_above_hull_meV_per_atom": 19, "band_gap_eV": 0.83, "magnetic_order": "ferrimagnetic"}, "notes_on_the_results": {"notes": ["Both edges belong to the minority spin.", "The conduction bands are as low at Γ, to within 0.01 eV.", "The remaining notes are on the crystal's structure and ground state.", "A non-collinear magnetic order, of which none was calculated, is likely to be lower.", "In its magnetic order, a distortion shifts atoms by up to 0.02 Å, which is averaged out in the structure that is given."]}, "run_times": {"this_property": ["HSE06 single point with band energies (18 atoms, 3×3×3 k-mesh, bands at 5 k-points, spin-polarised): 7.2 min on 16 vCPUs (Intel Xeon)."]}}